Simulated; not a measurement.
{"property": "core-level binding energies and their shifts (XPS)", "surface": "bare Al(111)", "species": "What this step leaves on the surface.", "step": "Dissociative adsorption, on bare Al(111): CoCp(CO)₂ dissociates at its bond to CO", "equation": "CoCp(CO)₂ → Co(C₅H₅)(CO)* + CO*", "notation": "A star marks what is bound to the surface. Cp is cyclopentadienyl and CO is carbonyl.", "molecules": ["CoCp(CO)₂, dicarbonyl(cyclopentadienyl)cobalt"], "structure_from": "r²SCAN+rVV10 in our DFT code relaxed it, after a search with a learned potential. In that functional the step's energy is -0.70 eV, where a negative one is downhill. That doesn't show that the step occurs, and the product may have lower forms.", "series": ["Core levels after a step on several surfaces: CoCp(CO)₂ dissociates at its bond to CO, changing the surface", "Core levels after a step on bare Al(111): CoCp(CO)₂ loses one CO after another, the first as it arrives from the gas, changing the number of ligands already lost"], "slab": "The slab was cut from the bulk crystal, with 4 atomic layers. The lowest 2 are held at the bulk's places. Here its cell has 64 Al, Co, 7 C, 5 H and 2 O in all, on 1.10 nm², which makes 0.91 of the added species per nm².", "definition": "A binding energy is the energy that takes one electron out of that atom's core shell, with the other electrons relaxed and the nuclei held, as in the main line of an X-ray photoelectron spectrum (XPS). It counts from the Fermi level. For a shift from a gas, the clean face's work function is added. A shift is this line less the other, so that a positive one is a higher binding energy. Its initial-state part is the change in the depth of the shell's Kohn–Sham level without a hole, and its final-state part is the rest, which is negative where the hole is better screened. Satellites, multiplets and vibrations are left out.", "method": "Plane-wave PAW DFT in VASP 6.6.1, in r²SCAN, RPBE and PBEsol, all on that one structure, with a cutoff of 450 eV, real-space projectors, Gaussian smearing of 0.15 eV, a Γ-centred 3×3 mesh, and the Coulomb kernel cut off across the vacuum. The PAW files are Al_GW, Co, C, H and O. Each energy is the difference of two self-consistent total energies, with and without the hole (ΔSCF). The hole is spherical and has no spin, and the rest of the core is frozen. The runs have no spin. The electron goes to the Fermi level. Our own classical correction, for a charge and its mirror image with the calculated dipole, takes out the repulsion of the hole's periodic images. Charges are Bader's, from critic2, and count the hole's own. They're only a rough guide to a shift, since a hole makes its atom's basin swell, and the border between two atoms of one element moves easily. So a species' gain of Bader electrons overstates what the hole draws from the slab, most of all where its atom is bonded to the surface. A bond here is a distance within about 0.4 Å of the sum of two covalent radii.", "scale": "The calculation gives only differences, so each functional is made to match one measured line of each element, which no shift depends on: Co 2p3/2 at 778.06 eV from the Fermi level in CoTe₂ (as given by Shelke et al., 2025); C 1s at 290.84 eV in CH4 gas (as given by Wang and Chong, 2025); O 1s at 539.9 eV in H2O gas (as given by Ozaki et al., 2016); Al 2p3/2 at 72.7 eV from the Fermi level in aluminium (as given by Preobrajenski et al., 2021).", "known_errors": "Our lab check was on faces of metals, clean and with atoms or small molecules. r²SCAN missed 19 measured shifts of the substrate's own top atoms by 0.07 eV on average, or 20% of their mean size (RPBE by 0.06 eV and PBEsol by 0.06 eV), and by 0.1 at most, and had the right sign in 15 of the 15 of 0.2 eV or more. It missed 34 binding energies by 0.20 eV on average, or 0.05% (RPBE by 0.26 eV and PBEsol by 0.27 eV), and by 0.7 at most. In a change of those from one species or surface to another it missed by 0.29 eV, or 23% of the changes' mean size. That met our own marks. It had no case like this one, with such a species on this sort of substrate, so these values' errors may be larger. A transition metal's own line in a compound is less sure: r²SCAN missed 6 measured shifts of Ti, Cr, Fe and Co between gases by 0.45 eV on average, or 18% (HSE06 by 0.30 eV). The scale of Co is set in a metallic crystal, and carries over to other materials less well. On such scales r²SCAN's binding energies of gases were off from measurements by -0.1 to +0.1 eV for Sn, -1.2 to -0.3 eV for Ti, -1.1 to -0.3 eV for Cr, +0.3 to +0.4 eV for Fe and +0.2 to +0.9 eV for Co (at most 0.3%), and no other element was tested. A distance between such a line and another element's has that error too, and shifts between like compounds should be surer. On the molecules by which we chose the PAW files, r²SCAN's shifts differed on average from those of all-electron PySCF, whose whole core relaxes, by 0.04 eV for Co (5%; 2 molecules; 0.17 eV in the final-state part alone), 0.05 eV for C (1%; 10 molecules; 0.03 eV in the final-state part alone), 0.03 eV for O (2%; 8 molecules; 0.05 eV in the final-state part alone) and 0.15 eV for Al (6%; 6 molecules; 0.09 eV in the final-state part alone). In tests on Al, Cu or Ru, a line moved by 0.02 eV on average and 0.07 at most with the holes twice as far apart, at the same coverage (6 holes, in PBEsol); by 0.01 eV on average and 0.02 at most with a finer k-mesh (6 holes, in PBEsol); by 0.04 eV on average and 0.14 at most with a cutoff of 600 eV and exact projectors (6 holes, in r²SCAN). At the top of a tall species the holes' distance moved one by 0.11 eV. No thicker slab of a metal was tested. No shift of a surface species from a free molecule was checked against measurements, and such a one also has the error of the face's vacuum level. The lines are for this coverage, and include the field of the species in the other cells. In three PBEsol tests outside metals, a quarter of the coverage moved a line by 0.14 to 0.37 eV, or 14 to 27% of the species' change to the vacuum level. A line also depends on its structure: bonds 0.02 Å shorter moved one molecule's Hf 4f by 0.22 eV.", "substrate": {"about": "Its own lines are of a hole in a supercell of 64 atoms of the bulk crystal, at the slab's calculated lattice. The scales' crystals have lattices of their own, so even a pure metal's line can differ a little from the one that sets its scale.", "binding_energy_eV": {"Al 2p3/2": {"r²SCAN": 72.65, "RPBE": 72.64, "PBEsol": 72.64}}, "clean_face's_work_function_eV": {"r²SCAN": 4.07, "RPBE": 3.97, "PBEsol": 4.1}, "work_function_with_the_species_in_r²SCAN_eV": 3.68}, "lines": [{"line": "Co 2p3/2", "atom": "Co1", "which_is": "Co in C6H5CoO, bonded to 6 C, and to 3 Al of the surface", "atoms_like_it_with_itself": 1, "bond_lengths_ang": {"C": [1.7, 2.1, 2.1, 2.12, 2.12, 2.13], "surface Al": [2.53, 2.53, 2.67]}, "height_over_the_clean_face's_outermost_heavy_atom_ang": 2.2, "binding_energy_eV": {"r²SCAN": 779.18, "RPBE": 779.17, "PBEsol": 779.18}, "shifts": [{"from": "free CoCp(CO)2's Co bonded to 7 C", "eV": {"r²SCAN": -3.23, "RPBE": -3.2, "PBEsol": -3.15}, "initial-state_part_in_r²SCAN_eV": 0.01, "final-state_part_in_r²SCAN_eV": -3.24}], "in_r²SCAN": {"bader_charge_without_and_with_the_hole_e": [-0.47, -0.19], "species'_gain_of_bader_electrons_with_the_hole": 0.64, "correction_for_the_hole's_images_already_included_eV": 0.0}}, {"line": "C 1s", "atom": "C2", "which_is": "C in CO, bonded to O, and to Al of the surface", "atoms_like_it_with_itself": 1, "bond_lengths_ang": {"O": [1.15], "surface Al": [2.0]}, "height_over_the_clean_face's_outermost_heavy_atom_ang": 2.0, "binding_energy_eV": {"r²SCAN": 285.73, "RPBE": 285.53, "PBEsol": 285.75}, "shifts": [{"from": "free CoCp(CO)2's C bonded to O and Co", "eV": {"r²SCAN": -3.03, "RPBE": -3.04, "PBEsol": -3.02}, "initial-state_part_in_r²SCAN_eV": 0.67, "final-state_part_in_r²SCAN_eV": -3.7}], "in_r²SCAN": {"bader_charge_without_and_with_the_hole_e": [0.59, -0.08], "species'_gain_of_bader_electrons_with_the_hole": 1.12, "correction_for_the_hole's_images_already_included_eV": 0.0}}, {"line": "O 1s", "atom": "O3", "which_is": "O in C6H5CoO, bonded to C", "atoms_like_it_with_itself": 1, "bond_lengths_ang": {"C": [1.17]}, "height_over_the_clean_face's_outermost_heavy_atom_ang": 2.7, "binding_energy_eV": {"r²SCAN": 532.42, "RPBE": 532.35, "PBEsol": 532.47}, "shifts": [{"from": "free CoCp(CO)2's O bonded to C", "eV": {"r²SCAN": -2.54, "RPBE": -2.55, "PBEsol": -2.52}, "initial-state_part_in_r²SCAN_eV": 0.19, "final-state_part_in_r²SCAN_eV": -2.73}], "in_r²SCAN": {"bader_charge_without_and_with_the_hole_e": [-1.2, -0.77], "species'_gain_of_bader_electrons_with_the_hole": 0.8, "correction_for_the_hole's_images_already_included_eV": -0.01}}, {"line": "C 1s", "atom": "C4", "which_is": "C in C6H5CoO, bonded to O and Co", "atoms_like_it_with_itself": 1, "bond_lengths_ang": {"O": [1.17], "Co": [1.7]}, "height_over_the_clean_face's_outermost_heavy_atom_ang": 2.3, "binding_energy_eV": {"r²SCAN": 286.38, "RPBE": 286.21, "PBEsol": 286.43}, "shifts": [{"from": "free CoCp(CO)2's C bonded to O and Co", "eV": {"r²SCAN": -2.38, "RPBE": -2.37, "PBEsol": -2.34}, "initial-state_part_in_r²SCAN_eV": 0.55, "final-state_part_in_r²SCAN_eV": -2.93}], "in_r²SCAN": {"bader_charge_without_and_with_the_hole_e": [0.75, 0.04], "species'_gain_of_bader_electrons_with_the_hole": 0.86, "correction_for_the_hole's_images_already_included_eV": 0.0}}, {"line": "C 1s", "atom": "C5", "which_is": "C in C6H5CoO, bonded to H, 2 C and Co", "atoms_like_it_with_itself": 5, "bond_lengths_ang": {"H": [1.08], "C": [1.41, 1.44], "Co": [2.1]}, "height_over_the_clean_face's_outermost_heavy_atom_ang": 4.1, "doubt": "The hole draws much of an electron from the slab, although it lies over 4 Å above the surface. That state may be weak in a spectrum, whose main line would then lie higher.", "binding_energy_eV": {"r²SCAN": 284.97, "RPBE": 284.92, "PBEsol": 285.01}, "shifts": [{"from": "free CoCp(CO)2's C bonded to H, 2 C and Co", "eV": {"r²SCAN": -1.87, "RPBE": -1.92, "PBEsol": -1.9}, "initial-state_part_in_r²SCAN_eV": 0.39, "final-state_part_in_r²SCAN_eV": -2.26}], "in_r²SCAN": {"bader_charge_without_and_with_the_hole_e": [-0.16, -1.24], "species'_gain_of_bader_electrons_with_the_hole": 0.72, "range_of_the_like_atoms'_initial-state_shifts_from_this_one_eV": [-0.09, 0.04], "correction_for_the_hole's_images_already_included_eV": -0.04}}, {"line": "O 1s", "atom": "O6", "which_is": "O in CO, bonded to C", "atoms_like_it_with_itself": 1, "bond_lengths_ang": {"C": [1.15]}, "height_over_the_clean_face's_outermost_heavy_atom_ang": 3.2, "binding_energy_eV": {"r²SCAN": 532.64, "RPBE": 532.53, "PBEsol": 532.62}, "shifts": [{"from": "free CoCp(CO)2's O bonded to C", "eV": {"r²SCAN": -2.32, "RPBE": -2.37, "PBEsol": -2.37}, "initial-state_part_in_r²SCAN_eV": 0.98, "final-state_part_in_r²SCAN_eV": -3.3}], "in_r²SCAN": {"bader_charge_without_and_with_the_hole_e": [-1.13, -0.75], "species'_gain_of_bader_electrons_with_the_hole": 1.15, "correction_for_the_hole's_images_already_included_eV": 0.0}}, {"line": "Al 2p3/2", "atom": "Al7", "which_is": "surface Al bonded to 9 Al, and to Co of the species", "atoms_like_it_with_itself": 3, "bond_lengths_ang": {"Al": "2.79 to 2.99", "species Co": [2.53]}, "height_over_the_clean_face's_outermost_heavy_atom_ang": 0.2, "binding_energy_eV": {"r²SCAN": 72.8, "RPBE": 72.83, "PBEsol": 72.84}, "shifts": [{"from": "the substrate's own line", "eV": {"r²SCAN": 0.14, "RPBE": 0.18, "PBEsol": 0.2}, "initial-state_part_in_r²SCAN_eV": 0.17, "final-state_part_in_r²SCAN_eV": -0.03}], "in_r²SCAN": {"bader_charge_without_and_with_the_hole_e": [0.54, -0.92], "range_of_the_like_atoms'_initial-state_shifts_from_this_one_eV": [-0.03, 0.08], "correction_for_the_hole's_images_already_included_eV": 0.0}}, {"line": "Al 2p3/2", "atom": "Al8", "which_is": "surface Al bonded to 9 Al, and to C of the species", "atoms_like_it_with_itself": 1, "bond_lengths_ang": {"Al": "2.81 to 2.88", "species C": [2.0]}, "height_over_the_clean_face's_outermost_heavy_atom_ang": 0.1, "binding_energy_eV": {"r²SCAN": 72.92, "RPBE": 72.91, "PBEsol": 72.9}, "shifts": [{"from": "the substrate's own line", "eV": {"r²SCAN": 0.27, "RPBE": 0.27, "PBEsol": 0.25}, "initial-state_part_in_r²SCAN_eV": 0.16, "final-state_part_in_r²SCAN_eV": 0.11}], "in_r²SCAN": {"bader_charge_without_and_with_the_hole_e": [0.62, -0.72], "correction_for_the_hole's_images_already_included_eV": 0.0}}], "agreement_of_the_functionals": {"shifts_whose_sign_they_agree_on": 8, "shifts_whose_sign_they_disagree_on": 0, "their_mean_span": "0.04 eV, or 2% of the shifts' mean size"}, "clean_face's_top_atoms'_binding_energies_in_r²SCAN_eV": ["Al bonded to 9 Al, 0.0 Å deep: 72.58", "Al bonded to 12 Al, 2.3 Å deep: 72.63"], "structure": {"about": "In Å, with z along the outward normal. The atoms with lines are numbered, and the rest of the species and the slab's nearest atoms follow.", "cell_ang": [[11.281, 0.0, 0.0], [-5.641, 9.77, 0.0], [0.0, 0.0, 22.0]], "atoms": ["Co1 0.00 0.00 0.00", "C2 -2.68 3.10 -0.11", "O3 -2.44 -1.35 0.55", "C4 -1.48 -0.82 0.15", "C5 -0.15 0.78 1.95", "O6 -2.60 2.97 1.03", "Al7 0.10 -1.63 -1.93", "Al8 -2.76 3.29 -2.10", "C 0.55 -0.48 1.97", "C 1.72 -0.35 1.19", "C 1.75 0.99 0.68", "C 0.60 1.68 1.16", "H -1.09 0.99 2.42", "H 0.21 -1.37 2.47", "H 2.46 -1.11 1.02", "H 2.59 1.44 0.18", "H 0.35 2.71 0.96", "Al -1.34 0.85 -1.97", "Al 1.45 0.82 -2.09", "Al 1.48 -4.04 -2.16", "Al -1.33 5.73 -2.18", "Al -1.34 -4.04 -2.18", "Al -5.58 3.28 -2.18", "Al 0.07 3.31 -2.22", "Al -4.16 0.83 -2.20", "Al 2.92 -1.62 -2.20", "Al -4.15 4.09 -4.48", "Al -2.73 1.66 -4.47", "Al -1.36 4.09 -4.49", "Al -2.80 -1.64 -2.30", "Al 1.46 -0.79 -4.42", "Al -1.30 -0.77 -4.40", "Al 0.07 -3.21 -4.47", "Al 4.30 0.83 -2.21", "Al 2.88 3.29 -2.21"]}, "run_times": ["the ground state of a slab in VASP, in PBEsol and then RPBE and then r²SCAN (79 atoms): 695 s on 16 vCPUs (Intel Xeon).", "a core hole of a slab in VASP, in PBEsol and then RPBE and then r²SCAN, 8 runs (79 atoms): 544 to 957 s each on 16 vCPUs (AMD EPYC, Intel Xeon)."]}